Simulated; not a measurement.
{"formula": "CaSc2Au4Al", "space_group": "R-3m", "property": "Bader charges", "method": {"name": "r²SCAN, with Bader's analysis of the density", "program": "our DFT code", "known_error": "In our tests on over 100 crystals, our DFT code's and VASP's mean charges of an element differed by 0.01 e in the median, and by about 0.3 e at most, in perchlorates, where our DFT code's match a calculation with all the electrons."}, "notes": ["Sites are numbered by element in the order of the structure's list, and are given only where an element's atoms differ by 0.05 e or more.", "A Bader charge is not an oxidation state: in a salt it's usually smaller, and in an alloy it also counts how the atoms share the space.", "Our own script averages the atoms' charges, and gives any maximum of the density on a bond between two like atoms of a non-metal or metalloid to those atoms.", "Electrons between the atoms, as in an electride, count as an atom's unless the density has a maximum there.", "The values leave out spin–orbit coupling."], "structure": {"cell": {"a": 4.678, "c": 24.953}, "sites": [["Ca", "3a", 0, 0, 0], ["Sc", "6c", 0, 0, 0.2434], ["Au", "6c", 0, 0, 0.1273], ["Au", "6c", 0, 0, 0.3945], ["Al", "3b", 0, 0, 0.5]], "relaxed_in": "r²SCAN", "starting_structure": "a calculated one from the Alexandria database"}, "values": {"mean_charges_e": {"Ca": 1.4, "Sc": 1.63, "Au": -1.54, "Al": 1.49}, "charges_of_unlike_sites_e": {"Au1": -1.44, "Au2": -1.64}, "mean_basin_volumes_Å3": {"Ca": 13.3, "Sc": 11.2, "Au": 28.2, "Al": 9.3}}, "ground_state": {"method": "r²SCAN", "program": "our DFT code", "energy_above_hull_meV_per_atom": 89, "magnetic_order": "none"}, "run_times": {"this_property": ["Our DFT code, r²SCAN single point with Bader charges (8 atoms, 578 k-points): 31 s on 4 vCPUs (Intel Xeon)."]}}